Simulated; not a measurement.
{"formula": "HfCuGa", "space_group": "P6_3/mmc", "property": "phonon-limited electrical resistivity", "method": {"name": "An attempt at harmonic phonons and their coupling to the electrons by linear response in PBEsol, with spin–orbit coupling", "program": "dft", "known_error": "In our tests on 16 heavy metals it gave 0.6 to 1.3 times the measured resistivities, and typically 0.85 times."}, "notes": ["The second relaxation has no spin–orbit coupling.", "It's in PBEsol since we don't run r²SCAN's linear response with spin–orbit coupling.", "The remaining notes are on the crystal's structure and ground state.", "A real form can lie above another if it is made at high pressure or temperature. DFT can also misrank two forms, as r²SCAN puts rutile above anatase, and hcp Co above bcc."], "caution": "The crystal's structure or ground state is in some doubt; see the notes after the results.", "values": {"resistivity_300K_microohm_cm": null}, "structure": {"cell": {"a": 4.194, "c": 6.29}, "sites": [["Hf", "2a", 0, 0, 0], ["Cu", "2c", "1/3", "2/3", 0.25], ["Ga", "2d", "1/3", "2/3", 0.75]], "relaxed_in": "r²SCAN", "starting_structure": "a calculated one from the Materials Project"}, "ground_state": {"method": "r²SCAN", "program": "dft", "energy_above_hull_meV_per_atom": 44, "magnetic_order": "none"}, "notes_on_the_results": {"notes": ["No value is given. In PBEsol it has an imaginary harmonic phonon, of 13.4i meV at Γ. The crystal may distort, or be held by its atoms' own motion, or the functional may be wrong. In that phonon, Cu has 71% of the atoms' mean square displacement and Ga 29%. That displacement is 100% along c. Of the mean square motion between Cu and its nearest neighbours (Ga), nearly all is across the bonds. For the linear response, the crystal was first relaxed again in PBEsol, where its volume is 1.7% smaller.", "The remaining notes are on the crystal's structure and ground state.", "The crystal lies 44 meV per atom above another structure of this formula, one from Alexandria in space group P6_3mc."]}, "run_times": {"this_property": ["PBEsol single point, 2 runs (6 atoms): 4 s (144 k-points) and 9 s (1,152 k-points) on 4 vCPUs (AMD EPYC).", "PBEsol relaxation (6 atoms, 486 k-points, 5 steps): 9 s on 4 vCPUs (AMD EPYC).", "PBEsol+SOC DFPT electron–phonon coupling with its ground state, Boltzmann resistivity and Eliashberg equations, stopped early after an imaginary phonon (6 atoms, 486 k-points, 18-point q-mesh): 4.1 min on 60 vCPUs (Intel Xeon).", "Together these used 4.1 vCPU-hours."]}}